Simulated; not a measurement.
{"formula": "SrCaMgGa", "space_group": "F-43m", "property": "orbital make-up of the electronic states", "method": {"name": "r²SCAN, with Löwdin's projections of the states", "program": "our DFT code", "known_error": "In our tests on 61 crystals, our DFT code and VASP agreed within 0.05 eV on a centre and 1 point on a share nine times in ten, but another choice of orbitals often changes a share by 10 to 60% of itself, and typically moves a centre by 0.1 eV, or by 0.3 for an early metal's d and 0.7 for a metal's p."}, "notes": ["Our DFT code projects the states on free atoms' orbitals, made orthogonal by Löwdin's method, and our own script averages over energy, so counts and shares are approximate.", "A shell's centre is the mean energy of the middle 80% of its filled states, over all its element's atoms, and its marks are the means around their 10% and 90% points. Its count includes its share of the bonds, so a formally empty shell has one too.", "Energies are from the Fermi level, and states are counted down to −17 eV. A shell may have gaps between its marks, so its centre is a mean and needn't be a level. Weight in a distant band can pull a mark far out, and the centre too.", "Densities of states are of both spins, and are converged to about 5%, except beside narrow peaks and in dips. Those at the Fermi level are averaged over about 0.1 eV, so beside a steep edge they take in its tail.", "The rest of the states lies in shells that aren't named, such as most elements' outer s, or in no orbital, as between the atoms. Most metals' empty p shells aren't projected on, so their neighbours' counts and shares take in part of that weight.", "The empty d shells of Sr and Ca are projected on for the shares, and not for the counts.", "The d shells of Sr and Ca are wide enough to take in part of the neighbours' states, so their weight at the Fermi level can be too high."], "values": {"filled_shells": {"Ga 4s": {"electrons_per_atom": 1.7, "centre_eV": -5.62, "lower_mark_eV": -6.2, "upper_mark_eV": -3.5}, "Ga 4p": {"electrons_per_atom": 3.5, "centre_eV": -1.11, "lower_mark_eV": -2.9, "upper_mark_eV": -0.3}}, "states_at_the_fermi_level_per_eV_per_atom": 0.57, "mean_states_per_eV_per_atom_in_ranges_from_the_fermi_level": {"−1.5 to 0 eV": 0.69, "−0.3 to 0 eV": 0.48, "0 to 0.3 eV": 0.55, "0 to 1.5 eV": 0.52}, "shares_at_the_fermi_level_percent": {"Ga 4p": 35, "Sr 4d": 25, "Ca 3d": 21, "Ga 4s": 1, "the rest": 17}, "states_at_the_fermi_level_per_eV_per_atom_of_its_element": {"Sr 4d": 0.58, "Ca 3d": 0.49, "Ga 4s": 0.023, "Ga 4p": 0.79}}, "structure": {"cell": {"a": 7.788}, "sites": [["Sr", "4a", 0, 0, 0], ["Ca", "4b", 0.5, 0.5, 0.5], ["Mg", "4c", 0.25, 0.25, 0.25], ["Ga", "4d", 0.75, 0.75, 0.75]], "relaxed_in": "r²SCAN", "starting_structure": "a calculated one from the Alexandria database"}, "ground_state": {"method": "r²SCAN", "program": "our DFT code", "energy_above_hull_meV_per_atom": 88, "magnetic_order": "none"}, "notes_on_the_results": {"notes": ["Within 1.5 eV of the Fermi level the density of states, per eV and atom and averaged over about 0.1 eV, is highest (1.12) at −0.85 eV. It stays above half of that from −1.13 to −0.28 eV. Within 1.5 eV of the Fermi level it is lowest (0.22) at +0.45 eV."]}, "run_times": {"this_property": ["Our DFT code, r²SCAN single point with density of states, 2 runs (4 atoms, 8×8×8 k-mesh, 15×15×15 k-mesh for the density of states): 16 to 33 s each on 4 vCPUs.", "Of these, the runs added for the analysis of the shells (methods run: r²SCAN) used 2.2 vCPU-minutes.", "Of these, the runs added for the analysis of the Fermi level (methods run: r²SCAN) used 64 vCPU-seconds.", "A calculation may also rest on runs that weren't added for it."]}}